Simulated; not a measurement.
{"formula": "CsTlF3", "space_group": "Fm-3m", "property": "large polarons", "method": {"name": "r²SCAN, by Fröhlich's model and Feynman's solution of it, from the band masses, the Born charges and the vibrations at Γ", "program": "dft", "known_error": "In our tests on six simple semiconductors and halides, the electrons' coupling lay within 20% of the value that follows from measurements in five (listed by Devreese, arXiv:cond-mat/0004497) and was half of it in CuCl (whose measured phonon we took from memory), and holes, edges of d or f bands and compounds of Pb, Bi or Po weren't tested."}, "notes": ["Spin–orbit coupling is left out. Where an edge is made of the levels of Tl, other than s levels, it can change that carrier's mass severalfold, and the other values change with the mass.", "Masses are in electron masses, at the polar phonons' energy from each band edge, and α is the Fröhlich coupling. The model leaves out short-range forces, which can trap a carrier whatever its α.", "The remaining notes are on the crystal's structure and ground state.", "The gap of a halide in r²SCAN is typically 25 to 35% too narrow, by our tests."], "caution": "Some of these results are doubtful; see the notes after them.", "structure": {"cell": {"a": 9.574}, "sites": [["Cs", "8c", 0.25, 0.25, 0.25], ["Tl", "4a", 0, 0, 0], ["Tl", "4b", 0.5, 0.5, 0.5], ["F", "24e", 0.2269, 0, 0]], "relaxed_in": "r²SCAN", "starting_structure": "a calculated one from the Materials Project"}, "values": {"electron_frohlich_coupling": null, "electron_polaron_binding_meV": null, "electron_polaron_mass_m_e": null, "hole_frohlich_coupling": null, "hole_polaron_binding_meV": null, "hole_polaron_mass_m_e": null, "mean_longitudinal_polar_phonon_meV": null}, "ground_state": {"method": "r²SCAN", "program": "dft", "energy_above_hull_meV_per_atom": 0, "magnetic_order": "none"}, "notes_on_the_results": {"notes": ["A vibration at Γ is imaginary, at 56i cm⁻¹, so the crystal would distort. That vibration's kinetic energy is 100% F.", "ε∞ is 2.87. What follows is for the undistorted crystal, and leaves out any vibration that stays imaginary with the long wave's own field. By the others, 1/ε∞ − 1/ε₀, as a mean over directions, is 0.296. The longitudinal polar modes that screen most lie between 13 and 53 meV. One mean stands for them only roughly. Of all this, only ε∞ counts as a value.", "Electrons, at L: the conductivity mass is 0.66, and α uses ⟨√m⟩² = 0.67. Summed over the polar modes, α is 6.37, and with a mean phonon of 22 meV the length √(ħ/2mω) is 16.0 Å. The polaron is bound by 160 meV, and its mass is 6.6. The polaron's binding and mass are unsure, since so strongly coupled a carrier may well trap itself and hop, which a large polaron's model doesn't describe. None of these numbers for the electrons counts as a value, since the crystal would distort.", "Holes, at X: the conductivity mass is 0.96, and α uses ⟨√m⟩² = 1.4. Summed over the polar modes, α is 9.07, and with a mean phonon of 22 meV the length √(ħ/2mω) is 11.2 Å. The polaron is bound by 258 meV, and its mass is 370. With the band's anisotropy, the coupling is taken to add to the polaron's mass as α = 12.84 would in a round band. By direction and band, the masses run from about 0.39 to 4.0 or more, so one mass stands for them only roughly. The polaron's binding and mass are unsure, since so strongly coupled a carrier may well trap itself and hop, which a large polaron's model doesn't describe. None of these numbers for the holes counts as a value, since the crystal would distort."]}, "run_times": {"this_property": ["r²SCAN DFPT Γ-point phonons, permittivity and Born charges with their ground state (10 atoms, 4×4×4 k-mesh, further k-points of its own for the field's response): 20 s on 16 vCPUs (AMD EPYC).", "r²SCAN single point with band energies, 2 runs (10 atoms, 4×4×4 k-mesh): 11 s (bands at 42 k-points) and 12 s (bands at 56 k-points) on 4 vCPUs (AMD EPYC).", "Together these used 6.9 vCPU-minutes."]}}